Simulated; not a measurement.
{"formula": "CdCN2", "space_group": "R-3m", "property": "phonon spectrum", "method": {"name": "harmonic phonons by finite displacements in r²SCAN", "program": "The DFT code for the forces and phonopy 4.13 for the interpolation, with our own scripts for the force constants and sums", "known_error": "In our tests of r²SCAN on insulators without moments, the highest optical frequency at Γ, without any longitudinal shift, was typically 1.3% from the measured one (91 crystals) and the entropy at 298 K 1.2% (62), with nine in ten within about 6 and 4%, but one soft polar mode was 30% too low."}, "notes": ["The force constants are from frozen waves at 13 distinct wavevectors, on a superlattice that is at least 14 Å across.", "The LO–TO splitting is from Born charges and ε∞ found by perturbation theory with r²SCAN.", "The optical frequencies at Γ are without the shift of the longitudinal modes.", "The sums over the modes are given whether or not the crystal survives to each temperature, and leave out anharmonicity and thermal expansion.", "An instability between the calculated wavevectors could be missed, as could a weak one to a uniform strain.", "The Debye temperature is that of a Debye spectrum with the same mean frequency, and can lie far from the usual one, which rests on the sound waves.", "The dispersion's lines are in the reciprocal axes of the conventional cell, and run from Γ up to the wave that doubles the primitive cell. A point with * is interpolated, which is least sure for the lowest branches, and can make a real mode imaginary. At ζ = 0 the longitudinal modes have their shift for that direction.", "Wavevectors q are in the reciprocal axes of the conventional cell.", "The remaining notes are on the crystal's structure and ground state.", "The gap in r²SCAN is typically 20 to 30% too narrow, by our tests."], "values": {"has_imaginary_modes": false, "highest_frequency_cm-1": 2221, "optical_frequencies_at_gamma_cm-1": [194, 194, 211, 213, 213, 654, 654, 1316, 2041], "highest_longitudinal_frequency_at_gamma_cm-1": 2218, "frequencies_at_zone_boundary_cm-1": {"q = (0, 0, 3/2)": [34, 34, 164, 164, 167, 227, 227, 323, 653, 653, 1306, 2221], "q = (0, 1/2, 1)": [75, 82, 136, 200, 238, 246, 302, 371, 658, 673, 1303, 2010], "q = (1/2, 0, 1/2)": [86, 98, 162, 168, 179, 278, 324, 333, 657, 672, 1309, 1976]}, "dispersion_cm-1": {"(ζ, 0, 0)": {"ζ = 0": [0, 0, 0, 194, 211, 213, 213, 304, 654, 664, 1316, 2041], "ζ = 3/8*": [77, 80, 159, 175, 187, 265, 295, 346, 657, 671, 1310, 1980], "ζ = 3/4": [66, 93, 137, 160, 247, 253, 257, 321, 655, 665, 1306, 2098], "ζ = 9/8*": [42, 64, 137, 182, 186, 220, 258, 316, 654, 657, 1308, 2180], "ζ = 3/2": [75, 82, 136, 200, 238, 246, 302, 371, 658, 673, 1303, 2010]}, "(ζ, ζ, 0)": {"ζ = 0": [0, 0, 0, 194, 211, 213, 213, 304, 654, 664, 1316, 2041], "ζ = 1/6*": [64, 76, 133, 178, 215, 233, 308, 313, 657, 668, 1312, 1992], "ζ = 1/4": [82, 106, 158, 160, 240, 253, 323, 331, 662, 669, 1309, 1971], "ζ = 1/3*": [87, 123, 146, 176, 260, 265, 314, 342, 666, 667, 1305, 1978], "ζ = 1/2": [75, 82, 136, 200, 238, 246, 302, 371, 658, 673, 1303, 2010]}, "(0, 0, ζ)": {"ζ = 0": [0, 0, 0, 194, 194, 213, 213, 326, 654, 654, 1316, 2218], "ζ = 3/8*": [13, 13, 63, 189, 189, 216, 216, 326, 654, 654, 1314, 2218], "ζ = 3/4": [23, 23, 117, 179, 179, 222, 222, 325, 653, 653, 1311, 2220], "ζ = 9/8*": [31, 31, 154, 169, 169, 226, 226, 323, 653, 653, 1307, 2221], "ζ = 3/2": [34, 34, 164, 164, 167, 227, 227, 323, 653, 653, 1306, 2221]}}, "density_of_states": {"bin_width_cm-1": 200, "percent_of_modes": [34, 32, 0, 17, 0, 0, 8, 0, 0, 3, 5, 0]}, "mean_frequency_cm-1": 521, "mean_frequency_by_element_cm-1": {"Cd": 116, "C": 846, "N": 561}, "debye_temperature_of_the_mean_frequency_K": 999, "widest_gap_cm-1": 655, "branch_groups": [{"branches": 8, "range_cm-1": [0, 371], "kinetic_energy_percent": {"N": 50, "Cd": 37, "C": 13}}, {"branches": 2, "range_cm-1": [653, 673], "kinetic_energy_percent": {"C": 64, "N": 36}}, {"branches": 1, "range_cm-1": [1302, 1316], "kinetic_energy_percent": {"N": 100}}, {"branches": 1, "range_cm-1": [1971, 2221], "kinetic_energy_percent": {"C": 72, "N": 28}}], "zero_point_energy_meV_per_atom": 96.9, "vibrational_free_energy_meV_per_atom": {"50 K": 97, "100 K": 94, "200 K": 83, "298 K": 65, "600 K": -24, "1000 K": -192}, "vibrational_entropy_J_per_K_mol_atoms": {"50 K": 2.0, "100 K": 6.4, "200 K": 14.7, "298 K": 21.1, "600 K": 34.5, "1000 K": 45.8}, "isochoric_heat_capacity_J_per_K_mol_atoms": {"50 K": 3.9, "100 K": 9.1, "200 K": 14.6, "298 K": 17.3, "600 K": 21.0, "1000 K": 23.0}, "isochoric_specific_heat_at_298_K_J_per_g_K": 0.453, "mean_on_site_force_constant_N_per_m": {"Cd": 111, "C": 846, "N": 477}, "rms_displacement_along_one_axis_at_298_K_Å": {"Cd": 0.095, "C": 0.093, "N": 0.106}, "rms_displacement_along_one_axis_at_0_K_Å": {"Cd": 0.04, "C": 0.058, "N": 0.064}, "rms_displacement_by_axis_at_298_K_Å": {"Cd": {"c": 0.094, "perpendicular to c": 0.096}, "C": {"c": 0.082, "perpendicular to c": 0.098}, "N": {"c": 0.084, "perpendicular to c": 0.116}}}, "structure": {"cell": {"a": 3.547, "c": 14.549}, "sites": [["Cd", "3a", 0, 0, 0], ["C", "3b", 0, 0, 0.5], ["N", "6c", 0, 0, 0.4156]], "relaxed_in": "r²SCAN", "starting_structure": "a measured one from the Crystallography Open Database"}, "ground_state": {"method": "r²SCAN", "program": "dft", "energy_above_hull_meV_per_atom": 0, "magnetic_order": "none"}, "notes_on_the_results": {"notes": ["The zone's boundary is listed only where a wave doubles the cell. The softest mode there has 81% of its kinetic energy on Cd and 19% on N, and moves the atoms mostly perpendicular to c."]}, "run_times": {"this_property": ["r²SCAN single point, 19 runs: from 7 s (4 atoms, 8×8×8 k-mesh) to 41 s (8 atoms, 256 k-points) on 4 vCPUs, summing to 6.2 min.", "r²SCAN single point, 35 runs (16 atoms, 128 k-points): 9 to 15 s each on 16 vCPUs (AMD EPYC), summing to 6.5 min.", "r²SCAN DFPT permittivity and Born charges with their ground state (4 atoms, 320 k-points, further k-points of its own for the field's response): 9 s on 4 vCPUs (AMD EPYC).", "phonopy, phonon spectrum and thermal properties from given force constants (4 atoms): 3 s on 4 vCPUs (AMD EPYC).", "phonopy, phonon density of states from given force constants (4 atoms): 2 s on 4 vCPUs (AMD EPYC).", "phonopy, phonon dispersion from given force constants (4 atoms): 2 s on 4 vCPUs (AMD EPYC).", "Together these used 2.2 vCPU-hours."]}}